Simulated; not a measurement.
{"material": "amorphous SiO₂/largely crystalline HfO₂ with an oxide layer of Ge, at 10.9×10¹⁴ cations/cm²", "family": "thinner and thicker dipole layers between amorphous silica and largely crystalline hafnia", "design": {"dopant": "Ge", "codopant": null, "share": 50, "cations": 12}, "added_cations_1e14_per_cm2": {"Ge": 10.88}, "method": "Learned potentials made this structure. NEP89 quenched the two films, and PET-MAD relaxed them, and then, with every mass set to 25 u, melted the middle of the stack at 5000 K, held it at 3200 K for 4.5 ps, cooled it to 1400 K in 9 ps and then to 100 K, and relaxed it. r²SCAN at 500 eV (PAW, Γ point, dipole correction) then relaxed it for up to 12 steps, towards 0.12 eV/Å. Atoms tagged 0 stayed where the potentials put them, and those tagged 2 moved as one body. The undoped stacks' and crystalline oxides' values were calculated beforehand in the DFT code, with the same PAW files. A threshold shift is the vacuum step of a blank, which is the same stack with a layer of HfO₂, less this stack's. The blank's layer has as many cations as this one. What HSE06 adds to the blank is taken from a blank with eight. No cell was tested for whether bonds still join the silica to the hafnia.", "check_against_measurements": "At this dose the method failed its check. With La, Al and Y, mean shifts from the blank were 0.37 V off, where predicting no shift gives 0.29, though the three came out in the measured order. From the stack with no layer, which wasn't the check's zero, they were 0.20 V off. The measured values were interpolated or scaled from other doses, and the other elements and quantities are unchecked at this one. No measured shift was compared for Ge.", "limits": "There is no silicon channel, gate metal or fixed charge, and the layer was put at the interface by hand. The potentials have no explicit long-range electrostatics. PET-MAD's energies favour large dipoles more than r²SCAN's do, so it probably exaggerates differences between layers. The slab's free faces can set its gap. The melt's height is fixed by an assumed volume for each oxide, which the added thickness mostly repeats.", "note": "This is one small glass. Its step scatters from glass to glass by 0.6 to 1.2 V, depending on the layer, so only the mean of many is a prediction. A state's shares are as the DFT code divides it among the atoms, and another division would give other shares.", "zero_of_the_shifts": "The blank only adds HfO₂ to HfO₂, which should shift nothing, yet its vacuum step lies 0.41 ± 0.05 V from that of the stack with no layer, for an unknown cause. So the zero of these shifts is unsure by about that much, and those from the blank were mostly more negative than the measured ones. This layer's mean shift is negative from the blank and positive from the stack with no layer, so the calculation doesn't show which way it moves a threshold.", "threshold_shift_of_all_cells_V": {"mean": -0.323, "standard_error": 0.074, "cells": 127, "mean_from_the_stack_with_no_layer": 0.088}, "r2SCAN": {"vacuum_step_hafnia_less_silica_eV": -2.445, "slab_gap_eV": 3.893, "highest_filled_state_shares": {"O": 0.96, "Si": 0.03, "Hf": 0.0, "Ge": 0.01}, "lowest_empty_state_shares": {"O": 0.41, "Si": 0.01, "Hf": 0.52, "Ge": 0.07}, "threshold_shift_V": 1.348, "largest_force_left_eV_per_angstrom": 0.096, "dopants": {"Ge": {"effective_coordination_number": 4.25, "oxygen_bond_angstrom": 1.777, "share_of_its_oxygens_on_Si": 0.34, "share_of_its_oxygens_on_Hf": 0.44}}, "Si_O_Si_bridges": 39, "oxygens_on_one_Si": 18, "O_O_bonds": 0}, "structure_from_the_learned_potentials": {"cell_angstrom": [10.5, 10.5, 31.0], "elements": "O O Si O Si Si Si O O O O Si O O O O O O O Si O Si O Si O Si Si O O Si O Si O O O O O Si O O Si O Si Si O O Si O O O O Si Si O O O Si O Si O O O O O O O O Si O Si Si O O O O O Hf O O Hf Hf Hf O O Hf O O O O O Hf O O Hf Hf Hf Hf O O O O O Hf O Hf O O O Hf O O O O O O O Hf Hf Hf Hf Hf O Hf Hf O O O O O O Hf O O Hf O O O Hf O O Hf O O O O O O O Ge O O Ge O O Ge O O O Ge O O Ge O Ge O Ge Ge Ge O O O O Ge O Ge O O Ge O O", "tags": "101011100100100101101010100100100100001110111010000001001110011101100010112121111111211222211212121111211221211222221111112121111111211112211111111111111111111111111111111111111111", "positions_angstrom": [[3.776, 1.294, 10.107], [4.858, 1.587, 7.784], [4.957, 6.859, 9.723], [4.294, 5.002, 6.862], [8.526, 3.89, 10.096], [4.905, 1.274, 11.273], [9.978, 9.298, 15.453], [9.667, 4.363, 6.267], [8.791, 8.791, 8.41], [4.769, 6.392, 15.451], [9.619, 6.216, 7.93], [8.195, 3.984, 6.887], [4.028, 6.023, 10.806], [8.882, 0.385, 5.315], [7.023, 5.058, 6.531], [9.067, 2.448, 10.498], [2.601, 3.229, 6.051], [4.531, 10.496, 12.16], [7.132, 3.926, 10.965], [2.325, 1.642, 6.152], [8.976, 8.866, 16.678], [7.65, 1.052, 6.161], [2.83, 8.286, 11.622], [9.894, 7.629, 8.666], [3.12, 6.52, 13.365], [5.708, 5.776, 7.119], [1.197, 8.036, 6.391], [9.038, 9.938, 14.343], [0.794, 8.129, 7.988], [0.125, 5.529, 6.836], [1.474, 5.955, 11.302], [8.999, 10.402, 8.416], [2.305, 1.253, 7.755], [4.527, 6.964, 18.304], [0.942, 1.291, 5.409], [7.701, 0.554, 7.713], [5.988, 5.991, 8.707], [3.509, 1.893, 8.661], [6.454, 1.226, 10.748], [5.665, 7.98, 10.684], [2.852, 6.638, 11.767], [0.524, 9.231, 5.538], [5.819, 7.551, 14.865], [6.41, 1.275, 15.167], [9.031, 3.572, 16.542], [8.339, 3.732, 8.484], [10.388, 6.513, 14.509], [3.242, 3.494, 8.671], [4.696, 9.592, 7.227], [5.389, 7.23, 6.457], [7.774, 2.646, 6.108], [4.857, 0.524, 6.526], [4.173, 8.086, 7.135], [6.484, 0.074, 14.069], [3.883, 7.493, 8.629], [3.593, 0.827, 5.542], [10.366, 6.218, 11.322], [8.399, 4.472, 13.6], [7.886, 10.268, 13.301], [1.544, 5.079, 7.496], [6.196, 0.616, 5.628], [9.612, 4.943, 10.663], [4.536, 2.586, 12.158], [8.413, 1.029, 12.464], [0.556, 6.672, 5.77], [8.863, 0.115, 9.996], [10.057, 7.432, 10.281], [10.387, 0.167, 5.895], [2.803, 8.039, 6.274], [2.924, 4.26, 7.266], [8.112, 1.216, 10.899], [10.269, 0.291, 7.506], [5.107, 2.692, 22.306], [8.46, 1.003, 22.802], [6.134, 4.486, 23.861], [5.233, 9.867, 18.774], [1.859, 6.232, 24.838], [4.983, 6.247, 22.537], [2.524, 6.164, 22.896], [1.347, 6.122, 21.14], [5.015, 6.278, 20.292], [9.202, 6.969, 17.611], [9.363, 6.214, 15.73], [8.516, 7.946, 22.8], [9.544, 0.983, 24.616], [7.058, 5.878, 21.148], [1.137, 1.148, 21.814], [6.132, 0.985, 23.868], [8.33, 2.733, 24.962], [3.188, 7.984, 24.799], [7.022, 6.238, 23.243], [2.298, 1.691, 14.386], [9.625, 2.61, 20.294], [1.859, 9.729, 24.841], [4.164, 8.024, 23.001], [7.022, 2.734, 23.243], [2.545, 3.714, 18.205], [8.328, 6.228, 24.958], [7.359, 9.589, 21.191], [1.155, 5.446, 14.789], [9.933, 10.063, 20.584], [0.684, 8.07, 21.482], [9.546, 4.484, 24.603], [4.195, 2.425, 18.697], [5.564, 3.073, 20.047], [3.184, 0.981, 24.789], [0.107, 2.725, 23.899], [2.978, 7.091, 20.43], [7.022, 9.735, 23.246], [8.592, 4.576, 22.845], [2.468, 7.052, 16.415], [8.327, 9.729, 24.969], [0.106, 6.231, 23.902], [0.106, 9.729, 23.911], [6.131, 7.985, 23.87], [0.819, 4.478, 25.676], [4.123, 4.405, 22.996], [4.029, 1.064, 22.951], [7.067, 9.579, 17.612], [8.741, 4.571, 20.74], [2.353, 7.373, 18.361], [1.782, 2.142, 19.364], [9.544, 7.984, 24.611], [9.072, 8.25, 20.77], [3.186, 4.485, 24.788], [1.839, 5.384, 19.038], [3.663, 0.311, 20.812], [2.612, 9.612, 22.905], [5.165, 8.191, 20.911], [7.045, 7.069, 13.944], [3.488, 0.488, 18.653], [5.086, 9.829, 22.563], [0.818, 0.984, 25.685], [8.273, 1.025, 20.467], [2.2, 9.418, 19.12], [5.643, 4.872, 18.94], [9.778, 6.275, 20.794], [1.858, 2.73, 24.836], [0.818, 7.978, 25.683], [8.146, 0.266, 18.728], [1.496, 9.829, 21.044], [0.338, 7.489, 18.442], [7.348, 3.064, 21.253], [2.772, 2.773, 23.032], [0.588, 10.383, 15.919], [6.431, 0.667, 16.628], [5.11, 2.236, 14.971], [1.499, 3.228, 16.653], [2.195, 0.226, 15.322], [7.382, 6.301, 11.583], [7.73, 2.101, 14.804], [0.822, 2.508, 20.81], [5.628, 4.69, 13.394], [6.126, 1.073, 20.539], [2.916, 6.004, 15.041], [3.114, 4.115, 14.371], [8.7, 5.174, 18.68], [4.118, 4.483, 20.87], [8.906, 3.348, 14.814], [6.227, 8.358, 16.17], [2.774, 9.459, 14.276], [4.605, 3.32, 13.712], [0.303, 8.061, 14.807], [7.766, 4.062, 17.634], [6.755, 5.171, 16.659], [7.122, 4.831, 12.48], [3.694, 9.177, 12.842], [5.446, 9.902, 20.598], [3.152, 0.338, 16.759], [10.494, 2.962, 14.212], [3.763, 4.634, 16.898], [7.196, 2.867, 18.743], [6.626, 7.739, 12.217], [0.797, 4.168, 21.367], [5.146, 5.634, 17.259], [7.636, 9.134, 12.192], [5.103, 8.252, 13.466], [1.559, 3.225, 14.922], [8.005, 7.974, 18.96], [10.027, 6.488, 12.905]]}, "structure_after_r2SCAN": {"cell_angstrom": [10.5, 10.5, 31.0], "elements": "O O Si O Si Si Si O O O O Si O O O O O O O Si O Si O Si O Si Si O O Si O Si O O O O O Si O O Si O Si Si O O Si O O O O Si Si O O O Si O Si O O O O O O O O Si O Si Si O O O O O Hf O O Hf Hf Hf O O Hf O O O O O Hf O O Hf Hf Hf Hf O O O O O Hf O Hf O O O Hf O O O O O O O Hf Hf Hf Hf Hf O Hf Hf O O O O O O Hf O O Hf O O O Hf O O Hf O O O O O O O Ge O O Ge O O Ge O O O Ge O O Ge O Ge O Ge Ge Ge O O O O Ge O Ge O O Ge O O", "tags": "101011100100100101101010100100100100001110111010000001001110011101100010112121111111211222211212121111211221211222221111112121111111211112211111111111111111111111111111111111111111", "positions_angstrom": [[3.809, 1.235, 10.08], [4.858, 1.587, 7.784], [4.994, 6.876, 9.684], [4.294, 5.002, 6.862], [8.599, 3.859, 10.072], [5.0, 1.246, 11.178], [10.22, 9.154, 15.281], [9.667, 4.363, 6.267], [8.791, 8.791, 8.41], [4.922, 6.257, 15.311], [9.619, 6.216, 7.93], [8.195, 3.984, 6.887], [4.123, 6.011, 10.775], [8.882, 0.385, 5.315], [7.023, 5.058, 6.531], [9.185, 2.426, 10.448], [2.601, 3.229, 6.051], [4.738, 10.468, 12.113], [7.24, 3.827, 10.989], [2.325, 1.642, 6.152], [9.19, 8.702, 16.476], [7.65, 1.052, 6.161], [2.933, 8.294, 11.532], [9.894, 7.629, 8.666], [3.186, 6.523, 13.257], [5.708, 5.776, 7.119], [1.197, 8.036, 6.391], [9.332, 9.804, 14.13], [0.794, 8.129, 7.988], [0.125, 5.529, 6.836], [1.552, 5.972, 11.174], [8.999, 10.402, 8.416], [2.305, 1.253, 7.755], [4.742, 6.759, 18.121], [0.942, 1.291, 5.409], [7.701, 0.554, 7.713], [5.988, 5.991, 8.707], [3.509, 1.893, 8.661], [6.547, 1.221, 10.658], [5.726, 8.012, 10.605], [2.919, 6.648, 11.662], [0.524, 9.231, 5.538], [5.958, 7.422, 14.715], [6.514, 1.138, 15.024], [9.226, 3.348, 16.356], [8.339, 3.732, 8.484], [10.531, 6.363, 14.366], [3.242, 3.494, 8.671], [4.696, 9.592, 7.227], [5.389, 7.23, 6.457], [7.774, 2.646, 6.108], [4.857, 0.524, 6.526], [4.173, 8.086, 7.135], [6.743, -0.119, 14.021], [3.883, 7.493, 8.629], [3.593, 0.827, 5.542], [10.443, 6.196, 11.227], [8.59, 4.461, 13.47], [8.103, 10.141, 13.176], [1.544, 5.079, 7.496], [6.196, 0.616, 5.628], [9.701, 4.918, 10.588], [4.628, 2.572, 12.039], [8.503, 0.988, 12.412], [0.556, 6.672, 5.77], [8.934, 0.099, 9.991], [10.071, 7.443, 10.269], [10.387, 0.167, 5.895], [2.803, 8.039, 6.274], [2.924, 4.26, 7.266], [8.193, 1.225, 10.856], [10.269, 0.291, 7.506], [5.385, 2.542, 22.081], [8.741, 0.846, 22.572], [6.42, 4.33, 23.631], [5.501, 9.703, 18.571], [2.145, 6.076, 24.608], [5.257, 6.094, 22.322], [2.799, 5.959, 22.679], [1.608, 5.968, 20.952], [5.325, 6.125, 20.099], [9.438, 6.815, 17.458], [9.546, 6.042, 15.6], [8.806, 7.801, 22.583], [9.83, 0.827, 24.386], [7.369, 5.771, 20.958], [1.424, 0.972, 21.62], [6.418, 0.829, 23.638], [8.616, 2.577, 24.732], [3.474, 7.828, 24.569], [7.308, 6.082, 23.013], [2.364, 1.688, 14.195], [9.906, 2.408, 20.059], [2.145, 9.573, 24.611], [4.453, 7.878, 22.777], [7.308, 2.578, 23.013], [2.764, 3.556, 18.007], [8.614, 6.071, 24.728], [7.627, 9.409, 20.967], [1.277, 5.242, 14.554], [10.198, 9.889, 20.373], [0.944, 7.91, 21.3], [9.832, 4.328, 24.373], [4.448, 2.256, 18.564], [5.843, 2.926, 19.828], [3.47, 0.825, 24.559], [0.393, 2.569, 23.67], [3.226, 6.966, 20.256], [7.308, 9.579, 23.016], [8.878, 4.402, 22.626], [2.604, 6.728, 16.289], [8.614, 9.573, 24.739], [0.392, 6.075, 23.672], [0.392, 9.573, 23.681], [6.418, 7.829, 23.64], [1.105, 4.322, 25.446], [4.41, 4.253, 22.775], [4.306, 0.916, 22.717], [7.314, 9.44, 17.397], [9.096, 4.376, 20.537], [2.597, 7.213, 18.208], [2.048, 1.962, 19.168], [9.83, 7.828, 24.382], [9.342, 8.07, 20.55], [3.472, 4.329, 24.558], [2.11, 5.22, 18.893], [3.949, 0.142, 20.609], [2.886, 9.447, 22.679], [5.413, 8.046, 20.706], [7.168, 6.937, 13.777], [3.76, 0.341, 18.444], [5.365, 9.674, 22.367], [1.105, 0.828, 25.455], [8.548, 0.851, 20.22], [2.48, 9.257, 18.903], [6.036, 4.75, 18.773], [10.046, 6.116, 20.605], [2.144, 2.574, 24.606], [1.104, 7.822, 25.453], [8.439, 0.087, 18.495], [1.755, 9.651, 20.825], [0.562, 7.326, 18.338], [7.636, 2.934, 21.028], [3.046, 2.625, 22.799], [0.794, 10.25, 15.791], [6.627, 0.557, 16.494], [5.106, 1.924, 14.787], [1.646, 3.19, 16.481], [2.347, 0.245, 15.152], [7.382, 6.218, 11.427], [7.629, 2.201, 14.599], [1.093, 2.324, 20.611], [5.803, 4.536, 13.442], [6.418, 0.91, 20.35], [3.089, 5.839, 14.849], [3.286, 4.034, 14.279], [8.981, 4.988, 18.488], [4.407, 4.351, 20.646], [8.99, 3.244, 14.628], [6.395, 8.204, 16.027], [2.965, 9.442, 14.181], [4.745, 3.177, 13.637], [0.542, 7.877, 14.714], [7.999, 3.902, 17.454], [7.017, 5.03, 16.461], [7.223, 4.81, 12.452], [3.852, 9.152, 12.734], [5.703, 9.757, 20.39], [3.327, 0.367, 16.578], [10.561, 2.791, 14.041], [4.126, 4.329, 16.805], [7.436, 2.659, 18.516], [6.734, 7.696, 12.071], [0.974, 4.002, 21.148], [5.409, 5.453, 17.074], [7.825, 9.025, 12.062], [5.236, 8.174, 13.353], [1.599, 3.224, 14.741], [8.222, 7.799, 18.76], [10.113, 6.456, 12.8]]}, "run_times": ["melt and quench of 2 cells with the learned potential PET-MAD, 64 runs (180 atoms): 3,212 to 9,440 s each on 4 vCPUs (AMD EPYC, Intel Xeon).", "r²SCAN relaxation, 128 runs (180 atoms): 86 to 940 s each on 16 vCPUs (AMD EPYC, Intel Xeon).", "HSE06 single point, 4 runs (180 atoms): 495 to 1,134 s each on 16 vCPUs (AMD EPYC)."]}